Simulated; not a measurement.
{"formula": "HoPd2Si", "space_group": "Pnma", "property": "electric field gradients and quadrupole couplings", "method": {"name": "r²SCAN", "program": "our DFT code", "known_error": "In our tests on 74 crystals, 83 quadrupole couplings of various elements lay typically 10% from the measured ones, and within 25% four times in five, though small ones can be far off."}, "notes": ["The gradients are for atoms at rest. Vzz is the tensor's principal value of largest size. A coupling is the size of eQVzz/h, for the isotope's tabulated quadrupole moment Q (Stone, IAEA, INDC(NDS)-0833, 2021).", "The gradient at Pd is what is left of large parts that cancel. In our repeats of gradients over 0.3 × 10²¹ V/m² that passed our other checks, our DFT code's and VASP's sizes differed by over a quarter at 3 of 36 sites of Pd and 12 of 55 of Pt.", "In our tests on five metals of lanthanides with 4f in the core, each relaxed in both codes, our DFT code's and VASP's gradients at atoms other than the lanthanide and Pt differed by up to a quarter, and small ones and their asymmetries by more.", "Any hyperfine field from the 4f moments of Ho is left out.", "The remaining notes are on the crystal's structure and ground state.", "Ho is calculated as trivalent, with its 4f electrons held in the core, so their moment and levels are left out. Its PAW file is pslibrary's, regenerated with an added f projector that was set by agreement with VASP."], "caution": "Some of these results are doubtful; see the notes after them.", "values": {"sites": {"Ho": {"Vzz_1e21_V_per_m2": null}, "Pd": {"Vzz_1e21_V_per_m2": -6.31, "asymmetry": 0.63, "Vzz_axis": "towards a neighbouring Si", "isotope": "105Pd", "quadrupole_coupling_size_MHz": 101, "highest_NQR_line_MHz": 28.3}, "Si": {"Vzz_1e21_V_per_m2": 1.9, "asymmetry": 0.71}}}, "structure": {"cell": {"a": 7.271, "b": 6.924, "c": 5.491}, "sites": [["Ho", "4c", 0.0283, 0.25, 0.1431], ["Pd", "8d", 0.1779, 0.0516, 0.593], ["Si", "4c", 0.3775, 0.25, 0.8571]], "relaxed_in": "r²SCAN", "starting_structure": "a calculated one from the Materials Project"}, "ground_state": {"method": "r²SCAN", "program": "our DFT code", "energy_above_hull_meV_per_atom": 0, "magnetic_order_without_4f_moments": "none"}, "notes_on_the_results": {"notes": ["In 10²¹ V/m², Vzz comes out as +8.88 (asymmetry 0.77) at Ho. That isn't given as a value, since the 4f electrons are frozen as a round shell, which leaves out their own gradient.", "By Löwdin's projections, Pd's d orbitals hold 9.27 electrons, and dxy + dx²−y² − (dxz + dyz)/2 − dz² is +0.10, with z along the axis of Vzz. These counts move charge from anions to cations, so they compare only between sites with like neighbours, and to about 0.03 electron. A positive imbalance makes Vzz more positive, but uneven p orbitals, which aren't counted, often outweigh it.", "At Si, a coarser mesh of k-points may change the gradient by up to a quarter, or by 0.04 × 10²¹ V/m² where it is small."]}, "run_times": {"this_property": ["Our DFT code, r²SCAN single point with electric field gradients, 2 runs (16 atoms): 17 s (336 k-points) and 32 s (756 k-points) on 16 vCPUs (AMD EPYC).", "Our DFT code, r²SCAN single point (16 atoms, 336 k-points): 20 s on 16 vCPUs (AMD EPYC).", "Together these used 18 vCPU-minutes."]}}